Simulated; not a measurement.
{"material": "6 layers of BN, stacked as Ab Ca Ab Bc Ab Bc", "series": ["6 layers of BN: the stacking changes"], "method": "Plane-wave PAW DFT in VASP, with static nuclei and a dipole correction, for a free-standing stack. It's relaxed in r²SCAN+rVV10 at 550 eV and 15×15 k-points, and again in each of rev-vdW-DF2, optB86b-vdW and LDA, on that method's own lattice. The lattice is the lone layer's. HSE06-D3(BJ) gives single points on the r²SCAN+rVV10 structures, at 450 eV and 9×9 k-points. Levels are generalised Kohn–Sham ones, on the mesh and the lines of symmetry, or for HSE06 on its mesh and at the main method's edges and valleys. Spin–orbit coupling is left out unless it's named, and starts with spin were tried in r²SCAN+rVV10. Each layer's type of structure is assumed, and it may never have been made in that form. The stacking is chosen, and keeps its threefold symmetry. It needn't be the lowest. The FFT grids are set by hand, so that compared runs share them, and VASP warns wherever one is under its accurate size.", "definitions": "A stacking's letters are its planes' sites from the bottom, with capitals for the anions and a space between layers. Two layers are parallel if the sites run the same way from the first plane of each to its second. The binding energy is against the layers alone on the same lattice, per area of one interface, and a spacing is between the facing planes of atoms. The potential's step is the electrostatic potential in the vacuum above less that below, and so is positive where the dipole points up. An electron's vacuum level is that much higher below than above. The polarisation is the dipole per area, which is ε₀ times the step. The moved electrons are those that cross the middle of a gap as the layers are put together.", "known_errors": ["Against measurements, r²SCAN+rVV10's mean absolute error, as a share of their mean, is 16% for the steps of BN's and four dichalcogenides' parallel stacks of 2 to 6 layers (chiefly Wang et al., arXiv:2108.07659, and Cao et al., arXiv:2407.20303; 14 values, mostly too low; 18% in changes between like cases, with 13 of 16 the right way; mark met); 0.3% for hexagonal layers' lattice constants, against their bulk crystals' (11 values, mostly too high; 2.2% in changes between like cases, with 53 of 53 the right way; mark met); 1.6% for the distances between layers' middles, against their bulk crystals' (13 values, mostly too high; 3.4% in changes between like cases, with 67 of 67 the right way; mark met). The marks are our own, and were set beforehand.", "r²SCAN+rVV10's steps are 10% off measured ones in bilayers and 20% in thicker stacks, for BN and dichalcogenides. It puts MoS₂'s above those of WS₂, MoSe₂ and WSe₂, where the one study of all four puts it lowest.", "The LDA has no long-range dispersion. Its binding energies in an early sample of bilayers differ from r²SCAN+rVV10's by 34% (144 cases, mostly below, and 50% at worst).", "Band edges and gaps weren't checked against measurements. These methods' gaps, HSE06's included, are usually under a free layer's quasiparticle gap."], "layers": [{"layer": "BN", "structure": "a flat honeycomb", "r²SCAN+rVV10": {"own_lattice_constant_A": 2.498, "strain_percent": 0.0, "size_of_its_own_step_V": 0.0}}], "each_layer_against_the_one_below": ["parallel", "parallel", "parallel", "parallel", "parallel"], "lattice_constant_A": {"r²SCAN+rVV10": 2.498, "rev-vdW-DF2": 2.509, "optB86b-vdW": 2.51, "LDA": 2.489}, "binding_energy_meV_per_A2": {"r²SCAN+rVV10": 21.72, "LDA": 10.3}, "spacings_from_the_bottom_A": {"r²SCAN+rVV10": [3.274, 3.26, 3.26, 3.26, 3.274], "rev-vdW-DF2": [3.269, 3.258, 3.26, 3.258, 3.269], "optB86b-vdW": [3.255, 3.247, 3.248, 3.246, 3.255], "LDA": [3.224, 3.229, 3.232, 3.228, 3.224]}, "potential's_step_mV": {"r²SCAN+rVV10": 125.2, "rev-vdW-DF2": 141.8, "optB86b-vdW": 146.2, "LDA": 147.4, "HSE06-D3(BJ)": 118.9}, "methods_agree_on_its_sign": "yes", "polarisation_pC_per_m": {"r²SCAN+rVV10": 1.109, "rev-vdW-DF2": 1.256, "optB86b-vdW": 1.294, "LDA": 1.305, "HSE06-D3(BJ)": 1.053}, "rise_of_the_mean_potential_at_the_atoms_from_each_layer_to_the_next_mV": {"r²SCAN+rVV10": [-90.5, 123.3, 120.9, -118.9, 90.4], "rev-vdW-DF2": [-103.0, 138.1, 136.0, -132.1, 102.9], "rev-vdW-DF2 with spin–orbit coupling": [-103.0, 138.0, 136.0, -132.1, 102.9], "optB86b-vdW": [-112.7, 141.8, 140.1, -135.5, 112.5], "LDA": [-126.4, 142.6, 141.6, -136.6, 126.2], "HSE06": [-87.2, 116.1, 115.1, -112.8, 87.9]}, "electrons_moved_up_across_each_gap_1e12_per_cm2": {"r²SCAN+rVV10": [3.0, -3.27, -3.26, 3.29, -3.0]}, "gap_eV": {"r²SCAN+rVV10": 4.795, "rev-vdW-DF2": 4.169, "rev-vdW-DF2 with spin–orbit coupling": 4.169, "optB86b-vdW": 4.18, "LDA": 4.053, "HSE06": 5.543}, "valence_and_conduction_edges_against_the_vacuum_above_eV": {"r²SCAN+rVV10": [-5.894, -1.099], "rev-vdW-DF2": [-5.81, -1.641], "rev-vdW-DF2 with spin–orbit coupling": [-5.81, -1.641], "optB86b-vdW": [-5.769, -1.589], "LDA": [-5.886, -1.833], "HSE06": [-6.437, -0.894]}, "their_places": {"r²SCAN+rVV10": ["0.95 of the way from Γ to K, with 14%, 79%, 7%, 0%, 0% and 0% on the layers from the bottom", "M, with 2%, 11%, 23%, 47%, 14% and 4% on the layers from the bottom"], "rev-vdW-DF2 with spin–orbit coupling": ["0.98 of the way from Γ to K, with 5%, 93%, 2%, 0%, 0% and 0% on the layers from the bottom", "M, with 2%, 9%, 21%, 49%, 15% and 4% on the layers from the bottom"], "HSE06": ["0.95 of the way from Γ to K, with 16%, 76%, 8%, 0%, 0% and 0% on the layers from the bottom", "M, with 2%, 12%, 23%, 45%, 14% and 4% on the layers from the bottom"]}, "r²SCAN+rVV10_structure": {"cell_A": [[2.1632, -1.2489, 0.0], [2.1632, 1.2489, 0.0], [0.0, 0.0, 30.0]], "fractional_positions": {"N": "0.0000 0.0000 0.2278; 0.6667 0.6667 0.3370; 0.0000 0.0000 0.4457; 0.3333 0.3333 0.5543; 0.0000 0.0000 0.6630; 0.3333 0.3333 0.7722", "B": "0.3333 0.3333 0.2279; 0.0000 0.0000 0.3370; 0.3333 0.3333 0.4457; 0.6667 0.6667 0.5543; 0.3333 0.3333 0.6630; 0.6667 0.6667 0.7721"}}, "run_times": ["r²SCAN+rVV10 relaxation in VASP, 3 runs (2 atoms): 38 to 73 s each on 8 vCPUs (AMD EPYC).", "r²SCAN+rVV10 relaxation in VASP (12 atoms): 414 s on 16 vCPUs (AMD EPYC).", "r²SCAN+rVV10 single point and bands in VASP (12 atoms): 256 s on 32 vCPUs (AMD EPYC).", "rev-vdW-DF2 relaxation in VASP, 2 runs (2 atoms): 42 to 56 s each on 8 vCPUs (AMD EPYC).", "rev-vdW-DF2 relaxation in VASP (12 atoms): 259 s on 16 vCPUs (AMD EPYC).", "rev-vdW-DF2 single point and bands in VASP (12 atoms): 194 s on 16 vCPUs (AMD EPYC).", "rev-vdW-DF2 single point and bands with spin–orbit coupling in VASP (12 atoms): 450 s on 32 vCPUs (AMD EPYC).", "optB86b-vdW relaxation in VASP, 2 runs (2 atoms): 42 to 58 s each on 8 vCPUs (AMD EPYC).", "optB86b-vdW relaxation in VASP (12 atoms): 483 s on 16 vCPUs (AMD EPYC).", "optB86b-vdW single point and bands in VASP (12 atoms): 179 s on 16 vCPUs (AMD EPYC).", "LDA relaxation in VASP, 2 runs (2 atoms): 17 to 36 s each on 8 vCPUs (AMD EPYC).", "LDA relaxation in VASP (12 atoms): 236 s on 16 vCPUs (AMD EPYC).", "LDA single point and bands in VASP (12 atoms): 80 s on 16 vCPUs (AMD EPYC).", "r²SCAN+rVV10 single points with spin in VASP (12 atoms): 910 s on 16 vCPUs (Intel Xeon).", "r²SCAN+rVV10 single points of the layers, together and alone, in VASP (12 atoms): 453 s on 16 vCPUs (Intel Xeon).", "HSE06-D3(BJ) single point in VASP (12 atoms): 376 s on 32 vCPUs (AMD EPYC)."]}